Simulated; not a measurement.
{"formula": "Ba2IrGa2", "space_group": "R-3m", "property": "Mössbauer parameters", "of": {"nucleus": "193Ir"}, "method": {"name": "r²SCAN+rVV10", "program": "dft", "known_error": "These runs use the DFT code's usual PAW data, as the ground state did."}, "notes": ["The hyperfine field rests on the calculated magnetic order, leaves out its orbital and dipolar parts, which can be as large, and isn't given as a value. It has hardly been tested at this nucleus, and may be several times off.", "Spin–orbit coupling is left out, which can move the gradients at and beside Ir. In our tests it moved some heavy elements' by next to nothing, and Bi's in Bi₂Se₃ by over half.", "The gradients are those of the magnetic state, whose order, uneven filling of the orbitals or slight distortion can give a site a gradient or an asymmetry that the structure's symmetry forbids.", "The line was fitted to shifts from −2.26 to +0.26 mm/s, so one outside that range may be further off.", "The remaining notes are on the crystal's structure and ground state.", "r²SCAN+rVV10 can give a metal moments that are too large, or that the real one lacks, and can choose the wrong order."], "caution": "The crystal's structure or ground state is in some doubt; see the notes after the results.", "values": {"sites": {"Ir": {"isomer_shift_mm_per_s": 0.33, "quadrupole_splitting_mm_per_s": 1.69, "Vzz_1e21_V_per_m2": 11.0, "asymmetry": 0, "Vzz_axis": "along c", "contact_hyperfine_field_T": null}}}, "structure": {"cell": {"a": 4.291, "c": 29.159}, "sites": [["Ba", "6c", 0, 0, 0.4309], ["Ir", "3a", 0, 0, 0], ["Ga", "6c", 0, 0, 0.3121]], "relaxed_in": "r²SCAN+rVV10", "starting_structure": "a calculated one from the Alexandria database"}, "ground_state": {"method": "r²SCAN+rVV10", "program": "dft", "energy_above_hull_meV_per_atom": 66, "magnetic_order": "antiferromagnetic"}, "notes_on_the_results": {"notes": ["The parameters are for atoms at rest. Velocities are for the γ ray of 73 keV. The splitting has the sign of eQVzz, for the ground level's tabulated quadrupole moment Q of +751 mb (Stone, IAEA, INDC(NDS)-0833, 2021).", "At Ir the calculation gives a contact hyperfine field of size 2.7 T.", "The isomer shift is against Ir metal, from the density at the nucleus by a straight line that is fitted to the measured shifts of 7 sites. So few sites make the known error itself unsure, and five of them are complex ions, which we calculated in salts of our own choice.", "The remaining notes are on the crystal's structure and ground state.", "The crystal's strongest bonds, judged by their lengths, formed layers before its relaxation, and now form a three-dimensional network."]}, "run_times": {"this_property": ["r²SCAN+rVV10 single point with electric field gradients (10 atoms, 1,600 k-points, spin-polarised): 53 s on 16 vCPUs (Intel Xeon).", "r²SCAN+rVV10 single point with electric field gradients on a coarser k-mesh as a check (10 atoms, 675 k-points, spin-polarised): 4.3 min on 4 vCPUs (Intel Xeon).", "Together these used 31 vCPU-minutes."]}}